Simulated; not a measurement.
{"formula": "MoAs2O7", "space_group": "P2_1/c", "property": "refractive index and optical absorption", "method": {"name": "r²SCAN+U+rVV10 by independent particles, moved to HSE06's gap, without excitons, local fields, phonons or spin–orbit coupling", "program": "dft", "known_error": "In our tests on 54 crystals with direct gaps over 1.2 eV, it missed the refractive index measured below the gap by 3% on average, while Abbe numbers were about a quarter too high, and absorption near the edge was often only half the measured."}, "notes": ["Local fields would lower the index and the absorption most for light polarised perpendicular to its layers. In our tests on four layered semiconductors, that index less the one within the layers was 0.2 to 0.6 too high, so a large birefringence may be half the real one, and a small one many times too small or of the wrong sign.", "The onsets share the error of HSE06's gap. In our tests on 25 oxides of early transition metals to which it gave 2 to 4 eV, HSE06 missed the measured gap, mostly an edge of absorption, by 0.4 eV on average, and was usually too wide.", "Coordinates of k are in the reciprocal axes of the conventional cell.", "The remaining notes are on the crystal's structure and ground state.", "In our tests on oxides, the gap in r²SCAN with a U missed measured ones by 0.5 eV on average, and was about as often too wide as too narrow."], "values": {"refractive_index_at_long_wavelengths": 1.98, "electronic_permittivity": 3.93, "refractive_index_at_589_nm": 2.04, "refractive_index_at_589_nm_by_polarisation": {"at 33° from a": 1.99, "along b": 2.06, "at 50° from c": 2.06}, "birefringence_at_long_wavelengths": 0.062, "birefringence_at_589_nm": 0.075, "abbe_number": 25, "onset_of_direct_absorption_at_1_per_μm_eV": 4.06, "onset_above_band_gap_eV": 0.29, "onset_of_direct_absorption_at_10_per_μm_eV": 4.44, "direct_absorption_at_589_nm_per_μm": 0, "efficiency_of_an_ideal_solar_cell_0.5_μm_thick_by_direct_absorption_percent": 0.0}, "structure": {"cell": {"a": 7.682, "b": 4.54, "c": 16.697, "beta": 107.09}, "sites": [["Mo", "4e", 0.0652, -0.0001, 0.4007], ["As", "4e", 0.2347, 0.5397, 0.5582], ["As", "4e", 0.3974, 0.5544, 0.2864], ["O", "4e", 0.016, 0.2194, 0.6835], ["O", "4e", 0.0988, 0.2414, 0.525], ["O", "4e", 0.1585, 0.7469, 0.6254], ["O", "4e", 0.2164, 0.2263, 0.3763], ["O", "4e", 0.2516, 0.745, 0.4766], ["O", "4e", 0.4423, 0.1829, 0.2666], ["O", "4e", 0.4446, 0.0915, 0.106]], "relaxed_in": "r²SCAN+U+rVV10 (U = 2.7 eV on Mo)", "starting_structure": "a measured one from the Crystallography Open Database"}, "ground_state": {"method": "r²SCAN+U+rVV10", "program": "dft", "energy_above_hull_meV_per_atom": 30, "magnetic_order": "none"}, "notes_on_the_results": {"notes": ["Every transition is moved up by 0.84 eV, which makes the least direct gap 4.02 eV, as in HSE06. The band gap in HSE06 is 3.77 eV, and without phonons nothing is absorbed between the two.", "The transition across r²SCAN+U+rVV10's least direct gap, at the zone-boundary point k = (0.5, 0, 0), is weak: its Kane energy 2|p|²/m is 0.20 eV, as a mean over polarisations. The first transition at that point whose mean Kane energy is 1 eV or more lies 1.68 eV higher.", "Some polarisation reaches 1 per μm at 4.02 eV, and at 4.29 eV all of them do, a spread of 0.27 eV. The first polarisation lies perpendicular to the bc plane and the last along b, 90° apart.", "Up to 11 eV, the mean ε₂, smoothed by 0.1 eV, has peaks of 1.0 at 4.5 eV, 5.8 at 5.9 eV, 4.1 at 8.8 eV and 3.8 at 10.2 eV.", "The remaining notes are on the crystal's structure and ground state.", "An estimate puts this formula's other structure higher. It rests on a stored DFT result in the DFT code's r²SCAN+U, shifted by a fit to the scale of the DFT code's r²SCAN+U+rVV10. Only the shift depends on a structure that a learned potential relaxed."]}, "run_times": {"this_property": ["HSE06 single point with band energies (40 atoms, 18 k-points, bands at 6 k-points): 54 s on 16 vCPUs (AMD EPYC).", "r²SCAN+U+rVV10 single point with independent-particle optics (40 atoms, 70 k-points, 311 bands, k·p interpolation between the k-points): 1.8 min on 16 vCPUs (AMD EPYC).", "r²SCAN+U+rVV10 single point with independent-particle optics (40 atoms, 70 k-points, 1 k-point for the optics, 83 empty bands): 71 s on 16 vCPUs (AMD EPYC).", "Together these used 62 vCPU-minutes."]}}